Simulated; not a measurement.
{"material": "amorphous Al₀.₈Ta₀.₂O₁.₀₃N₀.₄₄ on 4H-SiC", "family": "amorphous insulators on GaN and silicon carbide", "design": {"channel": "4H-SiC", "host": "Al", "guest": "Ta", "share": 0.2, "nitrogen": 0.3}, "what": "band alignment of amorphous Al₀.₈Ta₀.₂O₁.₀₃N₀.₄₄ on 4H-SiC(0001)", "method": "The line-up is the mean of 10 stacks in r²SCAN, and the insulator's edges are the median of 6 vibrating cells in dielectric-dependent PBE0. All were quenched with the learned potential PET-MAD. The channel's edges are HSE06's, with spin–orbit coupling. The code is our DFT code, but for the channel's lattice and spin–orbit shift and the permittivity, which are VASP's. The interfaces are abrupt, with no interlayer. A stack has a gap if r²SCAN gives it over 0.3 eV at its one k-point. The others are averaged in, and the barriers are unsound if they are the majority. The optical permittivity is from r²SCAN in VASP.", "check_against_measurements": {"summary": "Barriers for holes were compared with 18 photoemission values from three groups, mostly of simple oxides on GaN. A change of insulator within one group's values was 0.63 eV off, against 1.03 eV for predicting no change, but among the metal oxides alone it was hardly better than predicting no change. Barriers for electrons failed the same check (1.6 eV off, no better than no change), and oxynitrides, the interface's own dipole and the other properties are unchecked.", "properties": {"barrier for holes": {"bar": "missed, with an error in a change of 0.63 eV, where 0.5 was allowed and predicting no change gives 1.03", "least_change_taken_as_resolved": "0.65 eV"}}, "failed": {"barrier for electrons": "an error in a change of 1.63 eV, against a bar of 0.50 and 1.60 for predicting no change"}}, "known_limit": "Against 12 measured cases on GaN and SiC, ten of this method's conduction edges were within about 0.8 eV, as often high as low. MgO's was about 3 eV too low, and that of an oxide of Al and Ti 1.5 eV too high. So a change in the barrier for electrons between insulators was no better than predicting none.", "caveats": ["By our own rule, a cell is partly crystallised if its cations' strongest Bragg peak is over half a perfect crystal's. Glassy ones have 0.15 to 0.4 of it, and some lie between.", "The hybrid's gaps of these glasses can miss those of real films by about 2 eV either way. Silica's is 9.9 eV against a measured 8.9 (Afanas'ev and Stesmans, 2000), and MgO's barriers on GaN are 2.3 eV for holes and 0.1 for electrons, against a measured 1.2 and 2.8 (Supardan and colleagues, 2019)."], "against_photoemission": "This very pair wasn't compared. In the check's Al₂O₃ on 4H-SiC, the insulator's conduction edge over the channel's valence edge is 0.82 eV below one group's measured value, and the barrier for holes is 0.71 eV above one group's measured value. Nitrogen moves the valence edge, and this design may miss by another amount.", "percent_of_stacks_with_a_gap": 100.0, "channel_gap_ev": 3.137, "values": {"electron_barrier_ev": 0.382, "hole_barrier_ev": 1.588, "insulator_gap_ev": 5.107}, "standard_errors_of_sampling": {"electron_barrier_ev": 0.114, "hole_barrier_ev": 0.113, "insulator_gap_ev": 0.091}, "partly_crystallised_but_counted_with_the_rest": {"stacks": "0 of 10", "cells_of_the_glass": "0 of 6"}, "definitions": "The barrier for holes is the channel's valence edge less the insulator's, and that for electrons is the insulator's conduction edge less the channel's. By our own rule, the glass's valence edge passes over one filled level for every 20 anions, which in oxides usually puts it 0.2 to 0.7 eV under the highest, and with nitrogen can put it further. Its conduction edge passes over up to as many empty levels that are spread over fewer than ten atoms.", "run_times": ["r²SCAN and HSE06 on the channel's crystal in our DFT code (8 atoms): 8 s on 16 vCPUs (Intel Xeon).", "melt, quench and vibrations of the glass with PET-MAD, 6 runs (124 atoms): 1,447 to 2,969 s each on 4 vCPUs (AMD EPYC, Intel Xeon).", "r²SCAN relaxation of the glass in our DFT code, 6 runs (124 atoms): 141 to 266 s each on 16 vCPUs (AMD EPYC, Intel Xeon).", "levels of the glass in our DFT code, once with HSE06 and twice with dielectric-dependent PBE0, 6 runs (124 atoms): 169 to 271 s each on 16 vCPUs (AMD EPYC).", "melt and quench of the insulator on the channel with PET-MAD, 10 runs (290 atoms): 763 to 2,553 s each on 16 vCPUs (AMD EPYC, Intel Xeon).", "r²SCAN relaxation of the stack in our DFT code, 10 runs (386 atoms): 167 to 504 s each on 16 vCPUs (AMD EPYC, Intel Xeon)."]}